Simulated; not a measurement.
{"series": "The ions of OsO3Fₙ, in the gas", "what_changes": "the number of F ligands, n", "about": "These values are gathered from the members' own records, and the series may have further members that aren't given here. A pair of members is compared in the methods that have both. The methods disagree on it if two put it in opposite orders, each by more than any stated margin, and it's otherwise too close to tell if one is within that margin. Signs are counted likewise. A percentage is null where the mean size is within the margin. Agreement between methods doesn't show that they're right.", "quantities": [{"quantity": "the vertical ionisation energy, in eV", "methods_and_checks": ["Single points in PySCF, in a triple-zeta basis with diffuse functions (quadruple zeta for CCSD(T)), on ωB97X-D3(BJ) structures, with a shared spin–orbit shift and, unless the value is vertical, zero-point energy. A member may never have been made. The check that follows covers only the members that are marked as within it. On 24 measured vertical ionisation energies of transition metals' compounds (d⁰ and d¹⁰ halides and oxides, metallocenes and two carbonyls), ωB97M-V is off by a mean of 0.22 eV (2.3%), which passes the limit of 5% that was set beforehand, as do its trends."], "members": [{"member": "OsO3", "note": "It's within the check.", "ωB97M-V": 11.6, "PBE0-D3(BJ)": 11.43, "r²SCAN-D4": 11.23, "B2GP-PLYP-D3(BJ)": 11.42, "CCSD(T)": 11.32}, {"member": "OsO3F", "note": "ωB97M-V is 0.67 eV from CCSD(T) for this value, so the main value is unsure. CCSD(T) is unsure, since its triples move it by 0.67 eV for this value.", "ωB97M-V": 10.4, "PBE0-D3(BJ)": 10.25, "r²SCAN-D4": 9.86, "B2GP-PLYP-D3(BJ)": 9.28, "CCSD(T)": 9.73}, {"member": "OsO3F2", "note": "ωB97M-V is 0.53 eV from CCSD(T) for this value, so the main value is unsure. The double hybrid lies 1.82 eV outside the other functionals' range for this value. Either side may be wrong, as where one determinant describes a species badly. Its own record has more doubts.", "ωB97M-V": 13.27, "PBE0-D3(BJ)": 13.2, "r²SCAN-D4": 13.2, "B2GP-PLYP-D3(BJ)": 15.09, "CCSD(T)": 13.8}], "agreement": {"margin": 0.05, "all methods": {"on_each_member's_sign": {"agree": 3, "disagree": 0}, "on_each_pair's_order": {"agree": 3, "disagree": 0}}, "PBE0-D3(BJ) against ωB97M-V": {"on_each_member's_sign": {"agree": 3, "disagree": 0}, "on_each_pair's_order": {"agree": 3, "disagree": 0}, "mean_difference": -0.13, "mean_absolute_difference_as_percent_of_the_mean_size": 1.1, "mean_absolute_difference_in_changes_between_members_as_percent_of_their_mean_size": 3.5}, "r²SCAN-D4 against ωB97M-V": {"on_each_member's_sign": {"agree": 3, "disagree": 0}, "on_each_pair's_order": {"agree": 3, "disagree": 0}, "mean_difference": -0.327, "mean_absolute_difference_as_percent_of_the_mean_size": 2.8, "mean_absolute_difference_in_changes_between_members_as_percent_of_their_mean_size": 16.4}, "B2GP-PLYP-D3(BJ) against ωB97M-V": {"on_each_member's_sign": {"agree": 3, "disagree": 0}, "on_each_pair's_order": {"agree": 3, "disagree": 0}, "mean_difference": 0.173, "mean_absolute_difference_as_percent_of_the_mean_size": 8.8, "mean_absolute_difference_in_changes_between_members_as_percent_of_their_mean_size": 102.4}, "CCSD(T) against ωB97M-V": {"on_each_member's_sign": {"agree": 3, "disagree": 0}, "on_each_pair's_order": {"agree": 3, "disagree": 0}, "mean_difference": -0.14, "mean_absolute_difference_as_percent_of_the_mean_size": 4.2, "mean_absolute_difference_in_changes_between_members_as_percent_of_their_mean_size": 41.8}}}, {"quantity": "the adiabatic ionisation energy, in eV", "methods_and_checks": ["Single points in PySCF, in a triple-zeta basis with diffuse functions (quadruple zeta for CCSD(T)), on ωB97X-D3(BJ) structures, with a shared spin–orbit shift and, unless the value is vertical, zero-point energy. A member may never have been made. Each ion has the lowest form that any start reached. Other isomers weren't searched for, and may lie lower. The check that follows covers only the members that are marked as within it. On 23 measured adiabatic ionisation energies of transition metals' compounds (small oxides, carbonyls, Cp compounds and three monofluorides), ωB97M-V is off by a mean of 0.22 eV (2.9%), which passes the limit of 5% that was set beforehand, as do its trends."], "members": [{"member": "OsO3", "note": "In the reference determinant of B2GP-PLYP-D3(BJ), OsO3⁺ is a mixture of spins (⟨S²⟩ is 0.93, against 0.75 for a pure doublet), which makes B2GP-PLYP-D3(BJ) less sure.", "ωB97M-V": 11.37, "PBE0-D3(BJ)": 11.13, "r²SCAN-D4": 10.89, "B2GP-PLYP-D3(BJ)": 11.38, "CCSD(T)": 11.12}, {"member": "OsO3F", "note": "ωB97M-V is 0.39 eV from CCSD(T) for this value, so the main value is unsure.", "ωB97M-V": 9.74, "PBE0-D3(BJ)": 9.59, "r²SCAN-D4": 9.31, "B2GP-PLYP-D3(BJ)": 8.89, "CCSD(T)": 9.34}, {"member": "OsO3F2", "note": "The double hybrid lies 0.98 eV outside the other functionals' range for this value. Either side may be wrong, as where one determinant describes a species badly. In the reference determinant of CCSD(T), OsO3F2⁺ is a mixture of spins (⟨S²⟩ is 1.10, against 0.75 for a pure doublet), which makes CCSD(T) and B2GP-PLYP-D3(BJ) less sure.", "ωB97M-V": 12.21, "PBE0-D3(BJ)": 12.08, "r²SCAN-D4": 11.95, "B2GP-PLYP-D3(BJ)": 13.18, "CCSD(T)": 12.47}], "agreement": {"margin": 0.05, "all methods": {"on_each_member's_sign": {"agree": 3, "disagree": 0}, "on_each_pair's_order": {"agree": 3, "disagree": 0}}, "PBE0-D3(BJ) against ωB97M-V": {"on_each_member's_sign": {"agree": 3, "disagree": 0}, "on_each_pair's_order": {"agree": 3, "disagree": 0}, "mean_difference": -0.173, "mean_absolute_difference_as_percent_of_the_mean_size": 1.6, "mean_absolute_difference_in_changes_between_members_as_percent_of_their_mean_size": 4.5}, "r²SCAN-D4 against ωB97M-V": {"on_each_member's_sign": {"agree": 3, "disagree": 0}, "on_each_pair's_order": {"agree": 3, "disagree": 0}, "mean_difference": -0.39, "mean_absolute_difference_as_percent_of_the_mean_size": 3.5, "mean_absolute_difference_in_changes_between_members_as_percent_of_their_mean_size": 8.9}, "B2GP-PLYP-D3(BJ) against ωB97M-V": {"on_each_member's_sign": {"agree": 3, "disagree": 0}, "on_each_pair's_order": {"agree": 3, "disagree": 0}, "mean_difference": 0.0433, "mean_absolute_difference_as_percent_of_the_mean_size": 5.5, "mean_absolute_difference_in_changes_between_members_as_percent_of_their_mean_size": 73.7}, "CCSD(T) against ωB97M-V": {"on_each_member's_sign": {"agree": 3, "disagree": 0}, "on_each_pair's_order": {"agree": 3, "disagree": 0}, "mean_difference": -0.13, "mean_absolute_difference_as_percent_of_the_mean_size": 2.7, "mean_absolute_difference_in_changes_between_members_as_percent_of_their_mean_size": 26.7}}}, {"quantity": "the adiabatic electron affinity, in eV", "methods_and_checks": ["Single points in PySCF, in a triple-zeta basis with diffuse functions (quadruple zeta for CCSD(T)), on ωB97X-D3(BJ) structures, with a shared spin–orbit shift and, unless the value is vertical, zero-point energy. A member may never have been made. Each ion has the lowest form that any start reached. Other isomers weren't searched for, and may lie lower. The check that follows covers only the members that are marked as within it. On 36 measured adiabatic electron affinities of transition metals' compounds (mostly oxides and carbonyls, with only two halides), ωB97M-V is off by a mean of 0.20 eV (9.8%), which passes the limit of 12% that was set beforehand, as do its trends."], "members": [{"member": "OsO3", "ωB97M-V": 2.51, "PBE0-D3(BJ)": 2.47, "r²SCAN-D4": 2.37, "B2GP-PLYP-D3(BJ)": 2.19, "CCSD(T)": 2.32}, {"member": "OsO3F", "ωB97M-V": 3.24, "PBE0-D3(BJ)": 3.05, "r²SCAN-D4": 2.97, "B2GP-PLYP-D3(BJ)": 3.32, "CCSD(T)": 3.3}, {"member": "OsO3F2", "note": "ωB97M-V is 0.42 eV from CCSD(T) for this value, so the main value is unsure. In the reference determinant of CCSD(T), OsO3F2⁻ is a mixture of spins (⟨S²⟩ is 0.92, against 0.75 for a pure doublet), which makes CCSD(T) and B2GP-PLYP-D3(BJ) less sure.", "ωB97M-V": 4.18, "PBE0-D3(BJ)": 4.0, "r²SCAN-D4": 3.71, "B2GP-PLYP-D3(BJ)": 3.13, "CCSD(T)": 3.76}], "agreement": {"margin": 0.05, "all methods": {"on_each_member's_sign": {"agree": 3, "disagree": 0}, "on_each_pair's_order": {"agree": 2, "disagree": 1}}, "PBE0-D3(BJ) against ωB97M-V": {"on_each_member's_sign": {"agree": 3, "disagree": 0}, "on_each_pair's_order": {"agree": 3, "disagree": 0}, "mean_difference": -0.137, "mean_absolute_difference_as_percent_of_the_mean_size": 4.1, "mean_absolute_difference_in_changes_between_members_as_percent_of_their_mean_size": 9.0}, "r²SCAN-D4 against ωB97M-V": {"on_each_member's_sign": {"agree": 3, "disagree": 0}, "on_each_pair's_order": {"agree": 3, "disagree": 0}, "mean_difference": -0.293, "mean_absolute_difference_as_percent_of_the_mean_size": 8.9, "mean_absolute_difference_in_changes_between_members_as_percent_of_their_mean_size": 19.8}, "B2GP-PLYP-D3(BJ) against ωB97M-V": {"on_each_member's_sign": {"agree": 3, "disagree": 0}, "on_each_pair's_order": {"agree": 2, "disagree": 1}, "mean_difference": -0.43, "mean_absolute_difference_as_percent_of_the_mean_size": 14.6, "mean_absolute_difference_in_changes_between_members_as_percent_of_their_mean_size": 67.7}, "CCSD(T) against ωB97M-V": {"on_each_member's_sign": {"agree": 3, "disagree": 0}, "on_each_pair's_order": {"agree": 3, "disagree": 0}, "mean_difference": -0.183, "mean_absolute_difference_as_percent_of_the_mean_size": 6.7, "mean_absolute_difference_in_changes_between_members_as_percent_of_their_mean_size": 28.7}}}, {"quantity": "the peak of the total cross section for ionisation by electrons, in Å²", "methods_and_checks": ["The binary-encounter-Bethe (BEB) model, on PySCF's Hartree–Fock orbitals with its threshold moved to DFT's ionisation energy, or on G₀W₀'s levels from ωB97X-D3(BJ). Both have core potentials beyond Ne. On 1 measured peak cross section of a transition metal's compound, BEB on Hartree–Fock's levels is off by 0.30 Å² (2.0%), but that is too few to judge."], "members": [{"member": "OsO3", "BEB on Hartree–Fock's levels": 7.46, "BEB on G₀W₀'s levels": 8.85}, {"member": "OsO3F", "BEB on Hartree–Fock's levels": 8.14, "BEB on G₀W₀'s levels": 9.98}, {"member": "OsO3F2", "BEB on Hartree–Fock's levels": 8.66, "BEB on G₀W₀'s levels": 10.8}], "agreement": {"BEB on G₀W₀'s levels against BEB on Hartree–Fock's levels": {"on_each_member's_sign": {"agree": 3, "disagree": 0}, "on_each_pair's_order": {"agree": 3, "disagree": 0}, "mean_difference": 1.79, "mean_absolute_difference_as_percent_of_the_mean_size": 22.1, "mean_absolute_difference_in_changes_between_members_as_percent_of_their_mean_size": 62.5}}}, {"quantity": "the mean static electronic polarisability, in Å³", "methods_and_checks": ["ωB97M-V without its VV10 term, in PySCF, with all electrons in x2c-TZVPPall and diffuse functions. The polarisability is the electronic part alone, from the dipole in small static fields. The check that follows covers only the members that are marked as within it. On 16 measured polarisabilities (of hydrides, halides, three metallocenes and OsO4), ωB97M-V is off by a mean of 0.31 Å³ (3.6%), which passes the limit of 6% that was set beforehand, as do its trends."], "members": [{"member": "OsO3", "note": "It's within the check.", "ωB97M-V": 6.5}, {"member": "OsO3F", "ωB97M-V": 7.01}, {"member": "OsO3F2", "ωB97M-V": 7.61}]}]}